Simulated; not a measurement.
{"formula": "K3PdIn3O8", "space_group": "R-3m", "property": "relaxed structure and formation energy", "method": {"name": "r²SCAN", "program": "dft", "known_error": "On oxides and halides in our tests, it missed measured formation enthalpies by 0.07 eV per atom and volumes by 1% on average. Its competing phases and elements may have used any of our builds. Put on one zero, their energies agreed within 0.13 meV per atom in nine of ten, but about one magnetic run in fifty ended in another state."}, "notes": ["A learned potential took the relaxation's first steps, and DFT finished it. No distortion of lower symmetry was looked for, except any that an order of spins or orbitals brings, so the crystal may be unstable against one.", "The hull is built from a list of measured and predicted phases of these elements, in the same method. Most of those were relaxed by a learned potential and then loosely by DFT, which in a few left the potential's cell as it was.", "In our tests the cohesive energies of 22 transition metals missed by 0.4 eV per atom on average, and a compound carries its elements' errors in proportion.", "A label such as O1 counts that element's sites, in the structure's order.", "The formation energy is relative to bcc K, fcc Pd (ferromagnetic in r²SCAN, unlike the real metal; the moments lower that metal by about 10 meV per Pd atom), tetragonal In and O₂ molecules.", "Our list of phases has no other structure of this formula, so none was compared.", "The gap of an oxide of Zn, Cd, In or tetravalent Sn in r²SCAN is often half the real one."], "values": {"formation_energy_eV_per_atom": -1.596, "energy_above_hull_meV_per_atom": 0, "cohesive_energy_eV_per_atom": 4.03, "band_gap_eV": 1.9, "gap_is_direct": false, "least_direct_gap_eV": 2.3, "density_g_per_cm3": 5.16, "volume_Å3_per_atom": 14.93, "magnetic_order": "none", "dimensions_of_bonding": 3, "is_polar": false, "nearest_neighbours_Å": {"Pd–O": 2.05, "In–O": 2.18, "K–O": 2.71}, "neighbours": {"K": "6 O at 2.71 Å", "Pd": "6 O at 2.05 Å [PdO₆ octahedron, angles 85 to 95°]", "In": "6 O (2 at 2.18 and 4 at 2.21 Å) [InO₆ octahedron, angles 77 to 103°]", "O1": "3 In at 2.18 Å and 3 K at 2.71 Å", "O2": "1 Pd at 2.05 Å, 2 In at 2.21 Å and 2 K at 2.71 Å"}, "shortest_distances_of_other_pairs_Å": {"K–K": 3.24, "Pd–In": 3.24, "In–In": 3.24, "K–Pd": 3.6, "K–In": 3.6}, "lowest_mixture_of_other_formulas": [{"formula": "KInO2", "space_group": "R-3m", "share_of_atoms": 0.693, "formation_energy_eV_per_atom": -1.816, "structure_is_from": "the Materials Project"}, {"formula": "K2Pd3O7", "space_group": "Pnma", "share_of_atoms": 0.16, "formation_energy_eV_per_atom": -0.888, "structure_is_by_analogy": true}, {"formula": "Pd2In2O7", "space_group": "Fd-3m", "share_of_atoms": 0.147, "formation_energy_eV_per_atom": -1.183, "structure_is_from": "Alexandria"}], "energy_above_that_mixture_meV_per_atom": -21}, "structure": {"cell": {"a": 6.479, "c": 18.48}, "sites": [["K", "9d", 0.5, 0, 0.5], ["Pd", "3a", 0, 0, 0], ["In", "9e", 0.5, 0, 0], ["O", "6c", 0, 0, 0.2725], ["O", "18h", 0.1555, 0.8445, 0.0579]], "relaxed_in": "r²SCAN", "before_relaxation": {"source": "a guess, made by putting other elements into another crystal's structure, and relaxing or resizing it with learned potentials", "space_group": "R-3m", "cell": {"a": 6.467, "c": 18.53}, "sites": [["K", "9d", 0.5, 0, 0.5], ["Pd", "3a", 0, 0, 0], ["In", "9e", 0.5, 0, 0], ["O", "6c", 0, 0, 0.272], ["O", "18h", 0.1564, 0.8436, 0.0582]]}}, "notes_on_the_results": {"notes": ["Through its 6 O, Pd shares edges with 6 In. Through its 6 O, In shares edges with 2 Pd and 4 In. That count leaves out K.", "The relaxed crystal is itself among the listed phases, one built by analogy with a form of Na₃PdIn₃O₈.", "No moments survive from a start with parallel spins.", "The band gap is indirect, from the zone-boundary point k = (0, 0, 1.5) to the zone-boundary point k = (0, 0.5, 1). The least direct gap lies at a point near k = (0.07, 0.46, 1). Here k is in the reciprocal axes of the conventional cell."]}, "run_times": {"relaxation_and_ground_state": ["The learned potential PET-MAD, first guess at the structure, which DFT may not use (15 atoms): 8 s on 4 vCPUs (AMD EPYC).", "r²SCAN single point, 2 runs (15 atoms): 15 s (50 k-points, spin-polarised) and 30 s (200 k-points) on 4 vCPUs (Intel Xeon).", "r²SCAN relaxation (15 atoms, 50 k-points, 4 steps): 11 s on 4 vCPUs (Intel Xeon).", "r²SCAN single point with band energies, 3 runs (15 atoms, 50 k-points): from 18 s (bands at 34 k-points) to 24 s (bands at 48 k-points) on 4 vCPUs (Intel Xeon), summing to 65 s.", "Together these used 8.6 vCPU-minutes."]}}